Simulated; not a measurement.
{"formula": "Mn2Pd2PtAu2", "space_group": "C2/m", "property": "Mössbauer parameters", "of": {"nucleus": "197Au"}, "method": {"name": "r²SCAN", "program": "dft", "known_error": "Those of linear gold(I) were 11 to 38% too small, and those of square-planar gold(III) up to 1.9 mm/s off, most of all where the measured one is near zero. These runs use the DFT code's usual PAW data, as the ground state did."}, "notes": ["The hyperfine field rests on the calculated magnetic order, leaves out its orbital and dipolar parts, which can be as large, and isn't given as a value. It has hardly been tested at this nucleus, and may be several times off.", "Spin–orbit coupling is left out, which can move the gradients at and beside Pt and Au. In our tests it moved some heavy elements' by next to nothing, and Bi's in Bi₂Se₃ by over half.", "The gradients are those of the magnetic state, whose order, uneven filling of the orbitals or slight distortion can give a site a gradient or an asymmetry that the structure's symmetry forbids.", "The remaining notes are on the crystal's structure and ground state.", "r²SCAN can give a metal moments that are too large, or that the real one lacks, and can choose the wrong order."], "caution": "The crystal's structure or ground state is in some doubt; see the notes after the results.", "structure": {"cell": {"a": 8.658, "b": 4.012, "c": 6.414, "beta": 100.35}, "sites": [["Mn", "4i", 0.29, 0, 0.8567], ["Pd", "4i", 0.421, 0, 0.2675], ["Pt", "2a", 0, 0, 0], ["Au", "4i", 0.1405, 0, 0.4278]], "relaxed_in": "r²SCAN", "starting_structure": "a calculated one from the Alexandria database"}, "values": {"sites": {"Au": {"isomer_shift_mm_per_s": null, "quadrupole_splitting_mm_per_s": 0.5, "Vzz_1e21_V_per_m2": 4.32, "asymmetry": 0.73, "Vzz_axis": "along b", "contact_hyperfine_field_T": null}}}, "ground_state": {"method": "r²SCAN", "program": "dft", "energy_above_hull_meV_per_atom": 55, "magnetic_order": "antiferromagnetic"}, "notes_on_the_results": {"notes": ["The parameters are for atoms at rest. Velocities are for the γ ray of 77.3 keV. The splitting has the sign of eQVzz, for the ground level's tabulated quadrupole moment Q of +547 mb (Stone, IAEA, INDC(NDS)-0833, 2021).", "At Au the isomer shift comes out as +1.46 mm/s.", "At Au the calculation gives a contact hyperfine field of size 5.6 T.", "By Löwdin's projections in the DFT code, Au's d orbitals hold 9.72 electrons, and dxy + dx²−y² − (dxz + dyz)/2 − dz² is −0.01, with z along the axis of Vzz. These counts move charge from anions to cations, so they compare only between sites with like neighbours, and to about 0.03 electron. A positive imbalance makes Vzz more positive, but uneven p orbitals, which aren't counted, often outweigh it.", "The isomer shift is against a source in Pt, from the density at the nucleus by a straight line that is fitted to the measured shifts of 12 sites. It misses those by nearly a fifth of their range, so the shift isn't given as a value.", "The remaining notes are on the crystal's structure and ground state.", "The crystal's relaxation moved far from the starting structure."]}, "run_times": {"this_property": ["r²SCAN single point with electric field gradients (14 atoms, 864 k-points, spin-polarised): 57 s on 16 vCPUs (Intel Xeon).", "r²SCAN single point with electric field gradients on a coarser k-mesh as a check (14 atoms, 392 k-points, spin-polarised): 30 s on 16 vCPUs (Intel Xeon).", "r²SCAN single point (14 atoms, 392 k-points, spin-polarised): 63 s on 16 vCPUs (Intel Xeon).", "Together these used 40 vCPU-minutes."]}}